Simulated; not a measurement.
{"formula": "Tl3Sb2AsTe6", "space_group": "C2/m", "property": "orbital make-up of the electronic states", "method": {"name": "r²SCAN+rVV10, with Löwdin's projections of the states", "program": "our DFT code", "known_error": "In our tests on 61 crystals, our DFT code and VASP agreed within 0.05 eV on a centre and 1 point on a share nine times in ten, but another choice of orbitals often changes a share by 10 to 60% of itself, and typically moves a centre by 0.1 eV, or by 0.3 for an early metal's d and 0.7 for a metal's p."}, "notes": ["Our DFT code projects the states on free atoms' orbitals, made orthogonal by Löwdin's method, and our own script averages over energy, so counts and shares are approximate.", "A shell's centre is the mean energy of the middle 80% of its filled states, over all its element's atoms, and its marks are the means around their 10% and 90% points. Its count includes its share of the bonds, so a formally empty shell has one too.", "Energies are from the valence-band top, and states are counted down to −17 eV. A shell may have gaps between its marks, so its centre is a mean and needn't be a level. Weight in a distant band can pull a mark far out, and the centre too.", "The shares of the highest filled and the lowest empty state are means over any states that are degenerate with them. Those within 0.3 eV can differ, since a flatter band nearby can outweigh that state.", "The rest of the states lies in shells that aren't named, such as most elements' outer s, or in no orbital, as between the atoms.", "These states are calculated without spin–orbit coupling, which would split Sb 5p, Te 5p and Tl 6p, and could mix or swap the make-up of the band edges.", "The remaining notes are on the crystal's structure and ground state.", "The ground state's two gaps alone don't show whether spin–orbit coupling has inverted the bands.", "Without spin–orbit coupling, a narrow gap in r²SCAN+rVV10 of a compound of Sb, Te, Hg or Tl can be too wide as well as too narrow.", "With spin–orbit coupling a gap in r²SCAN+rVV10 is usually too narrow, unless the bands are inverted, so it needn't be nearer the real one than the gap without."], "values": {"filled_shells": {"Tl 6s": {"electrons_per_atom": 1.9, "centre_eV": -5.32, "lower_mark_eV": -6.8, "upper_mark_eV": -1.3}, "Tl 6p": {"electrons_per_atom": 1.2, "centre_eV": -4.25, "lower_mark_eV": null, "upper_mark_eV": -1.2}, "Sb 5s": {"electrons_per_atom": 1.9, "centre_eV": -8.88, "lower_mark_eV": -12.3, "upper_mark_eV": -1.7}, "Sb 5p": {"electrons_per_atom": 2.7, "centre_eV": -3.96, "lower_mark_eV": -9.2, "upper_mark_eV": -2.2}, "As 4s": {"electrons_per_atom": 2.0, "centre_eV": -10.81, "lower_mark_eV": -13.3, "upper_mark_eV": -3.2}, "As 4p": {"electrons_per_atom": 2.9, "centre_eV": -4.14, "lower_mark_eV": -9.0, "upper_mark_eV": -2.3}, "Te 5s": {"electrons_per_atom": 1.8, "centre_eV": -11.18, "lower_mark_eV": -12.7, "upper_mark_eV": -7.3}, "Te 5p": {"electrons_per_atom": 4.2, "centre_eV": -2.65, "lower_mark_eV": -6.1, "upper_mark_eV": -0.8}}, "shares_within_0.3_eV_of_the_valence_band_top_percent": {"Te 5p": 61, "Tl 6s": 17, "Sb 5p": 5, "Sb 5s": 5, "As 4p": 4, "Tl 6p": 2, "Te 5s": 2, "As 4s": 2, "the rest": 2}, "shares_within_0.3_eV_of_the_conduction_band_bottom_percent": {"Tl 6p": 28, "Sb 5p": 19, "As 4p": 19, "Te 5p": 16, "Te 5s": 14, "Tl 6s": 1, "the rest": 3}, "shares_of_the_highest_filled_state_percent": {"Te 5p": 63, "Tl 6s": 21, "Sb 5s": 8, "As 4s": 4, "the rest": 4}, "shares_of_the_lowest_empty_state_percent": {"Sb 5p": 32, "Te 5s": 21, "As 4p": 20, "Tl 6p": 15, "Te 5p": 10, "the rest": 3}}, "structure": {"cell": {"a": 7.578, "b": 13.108, "c": 8.186, "beta": 107.91}, "sites": [["Tl", "2a", 0, 0, 0], ["Tl", "4g", 0, 0.3256, 0], ["Sb", "4h", 0, 0.1661, 0.5], ["As", "2d", 0, 0.5, 0.5], ["Te", "4i", 0.2547, 0, 0.7189], ["Te", "8j", 0.2299, 0.3407, 0.7128]], "relaxed_in": "r²SCAN+rVV10", "starting_structure": "a calculated one from the Alexandria database"}, "ground_state": {"method": "r²SCAN+rVV10", "program": "our DFT code", "energy_above_hull_meV_per_atom": 9, "magnetic_order": "none"}, "notes_on_the_results": {"notes": ["Part of Tl 6p lies far down, among the s bands, which pull its lower mark down to −11.8 eV, so that isn't given as a value."]}, "run_times": {"this_property": ["Our DFT code, r²SCAN+rVV10 single point with density of states (12 atoms, 100 k-points, 567-point k-mesh for the density of states): 70 s on 16 vCPUs (Intel Xeon)."]}}